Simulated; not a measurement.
{"formula": "In2HfS3", "space_group": "P2_1/m", "property": "dielectric response", "method": {"name": "r²SCAN perturbation theory for the field, and r²SCAN+rVV10 finite displacements for the vibrations, at 0 K", "program": "dft", "known_error": "In our tests against measurements, in r²SCAN, electronic permittivities were typically 5% off (81 crystals)."}, "notes": ["HSE06, or a U, can also open a gap in a crystal that is really a metal, and an insulator's response then doesn't apply to it.", "The remaining notes are on the crystal's structure and ground state.", "The ground state's two gaps alone don't show whether spin–orbit coupling has inverted the bands."], "caution": "The crystal's structure or ground state is in some doubt; see the notes after the results.", "structure": {"cell": {"a": 8.917, "b": 3.674, "c": 9.018, "beta": 100.08}, "sites": [["In", "2e", 0.0002, 0.25, 0.1793], ["In", "2e", 0.7543, 0.25, 0.5494], ["Hf", "2e", 0.4094, 0.25, 0.8263], ["S", "2e", 0.1527, 0.25, 0.6647], ["S", "2e", 0.499, 0.25, 0.3277], ["S", "2e", 0.6729, 0.25, 0.0044]], "relaxed_in": "r²SCAN+rVV10", "starting_structure": "a calculated one, made by putting other elements into a structure from the Materials Project or the Crystallography Open Database and relaxing it with the learned potential PET-OMat"}, "values": {"static_permittivity": null, "electronic_permittivity": null, "ionic_permittivity": null, "refractive_index": null, "principal_refractive_indices": null, "birefringence": null, "reflectance_below_the_gap": null, "electronic_polarisability_Å3_per_formula_unit": null, "static_permittivity_tensor": null, "electronic_permittivity_tensor": null, "born_charges_e": null, "infrared_active_frequencies_cm-1": null, "permittivity_that_each_adds": null, "other_optical_frequencies_cm-1": null, "highest_polar_longitudinal_frequency_cm-1": null}, "ground_state": {"method": "r²SCAN+rVV10", "program": "dft", "energy_above_hull_meV_per_atom": 32, "magnetic_order": "none"}, "notes_on_the_results": {"notes": ["No permittivity is given. In r²SCAN+rVV10 the crystal has no gap, so it screens a steady field completely.", "The crystal has no gap in r²SCAN+rVV10, and a separate run found one of 0.13 eV in HSE06. Band gap in HSE06, with spin–orbit coupling: 0.11 eV, against 0.13 eV without it. With it the least direct gap is 0.69 eV.", "The remaining notes are on the crystal's structure and ground state.", "The crystal's relaxation moved far from the starting structure.", "The ground state's bands, in r²SCAN+rVV10, touch or overlap only slightly, and that functional can close a real gap."]}}